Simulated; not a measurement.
{"formula": "GeSi", "crystal": "ordered SiGe", "space_group": "F-43m", "property": "how much a point defect lowers the lattice thermal conductivity", "of": {"defect": "P between the atoms", "charge": -1, "unpaired_electrons": 0, "masses_amu": {"P": 31.0}, "1e20_per_cm3_as_percent_of_the_atoms": 0.21}, "series": ["Defects between the atoms in ordered SiGe, at a charge of −1, as scatterers of heat", "P between the atoms in ordered SiGe, at each charge, as a scatterer of heat", "P between the atoms in different crystals, at a charge of −1, as a scatterer of heat"], "method": {"programs": "VASP 6.6.1 for the forces, phono3py 4.13 for three-phonon scattering and the Boltzmann equation, FourPhonon 1.3 for four-phonon scattering, and our own scripts for the sum over the three lowest branches, isotope scattering (by Tamura's formula), relaxations, force constants and T-matrix", "steps": ["The defect's spin and starting structure were taken from a separate search of ours in VASP, among several structures. By that search's energies in r²SCAN, set against HSE06's band edges, this is its stable charge for Fermi levels from 0.66 to 1.09 eV above the valence-band top, in a gap of 1.09 eV.", "It was relaxed in r²SCAN in supercells of 64 and 216 sites, and from r²SCAN's structure in HSE06 and in PBEsol in 64, each at that method's own lattice constants, in a uniform background charge. Since one k-point can distort a defect in the small supercell, r²SCAN relaxed it there with 4 symmetric ones, and the force that one alone then leaves was taken out of the other two methods' first relaxations. Its distances and stretching constants are given for the large supercell in r²SCAN, and for the small one in the other two.", "In each of those, force constants were calculated for the guest and its first neighbours, and for any far-moved or spin-bearing atoms and their neighbours, by moves of ±0.02 Å, with symmetry used for equivalent atoms. In r²SCAN's small supercell that was done for the nearest 16 atoms, out to about the second neighbours, and every method takes the outer ones' part from there. HSE06 and PBEsol take the change from the small supercell to the large one from r²SCAN. Further out, to about 11 Å, the change in the force constants comes from the defect's strain and the pure crystal's third-order constants.", "Each phonon's rate of scattering is the T-matrix's, which holds to all orders for one defect in an endless crystal (after Mingo and others, 2010). It's averaged over the defect's orientations, multiplied by the concentration, and added to the phonon's other rates. A rate that is given for a frequency is a weighted mean over the phonons within about 12% of it, each scaled to it as the fourth power (or within about 20% and as the square, for the pure crystal's). So near a sharp resonance it can be far from the rate at that very frequency. Mass and bonds interfere, so their separate parts don't add up to the whole. A resonance here is a frequency at which one scattering channel's phase shift rises through an odd multiple of π/2, where that channel scatters as strongly as it can. It may be sharp or very broad, and is counted only if the shift goes on by at least 0.1π before it falls back. The shifts are found with the crystal's spectrum smoothed over about 0.2% of its highest frequency, so a resonance that needs a sharper feature of that spectrum, such as a flat band's edge, isn't counted. In 200 tests on coarser grids of frequencies and wavevectors, 96% gave the same result within 3%. In the others the lowest resonance moved by up to 60%, or was found on only one grid.", "The pure crystal was relaxed in each method, at 0 K and with no thermal expansion. HSE06's was relaxed in r²SCAN with the hybrid's change in the forces and stress added, as found in a supercell of 64 atoms.", "Its harmonic force constants come from moving each atom by ±0.02 Å, in r²SCAN in a supercell of 216 atoms. HSE06's and PBEsol's are those, plus the method's own difference from r²SCAN in 64 atoms. Each supercell has one k-point, away from Γ, and a cutoff of 420 eV. The host's Ge has its d shell in the PAW core. The dipoles' long-range part has VASP's Born charges in PBEsol, and the electronic permittivity in r²SCAN from our DFT code.", "Its third- and fourth-order constants were fitted to the forces in small, randomly shaken supercells, in r²SCAN and in PBEsol. HSE06 has no fit of its own. It takes r²SCAN's, with the third order multiplied by 1.01, the ratio of the two methods' cubic forces in one shaken supercell.", "The conductivity is the lattice's alone, with three-phonon, four-phonon and natural isotope scattering, and is a mean over directions unless one is named. Relaxation times were summed over a mesh of 29,791 wavevectors, except in the three lowest branches, which our own script summed over 6,000 distinct ones that crowd towards Γ. There the three- and four-phonon rates are interpolated, with the three-phonon ones near Γ calculated on meshes two and four times as fine. For longer waves than were calculated, both are taken to fall as the square of the frequency. What the full solution of the Boltzmann equation adds to the relaxation times' result was taken from a mesh of 9,261 wavevectors, and the tunnelling between branches was added."], "known_error": "This method missed our pass mark against measurements at 300 K. For 11 impurities that give few free carriers, r²SCAN's added thermal resistivity is typically off by a factor of 1.6, either way, where the mark was 1.5. The worst three are off by 2.5 to 3, and the conductivity itself typically by 22%. Of 21 pairs of their samples that differ clearly, 15 are in the right order. A twelfth impurity gave no result. No interstitial is in that check. It's much worse for dopants that give free carriers. For five in Si, 3C-SiC and GaN, the measured added resistivity is typically four times r²SCAN's, and can be far more, probably because the carriers' own scattering is left out. So these values aren't those of a crystal with that many free carriers. The change in the force constants is cut off beyond the nearest atoms, in every method alike. Against r²SCAN's own forces for a frozen sound wave, on ten dopants, that put the bonds' part of the scattering off by about 10% in the middle of the acoustic band, and by a typical factor of 1.5 (2.7 at worst) at the lowest frequencies tested, either way. Against published calculations of 12 defects, r²SCAN's added resistivity is within 40% for nine. For three shallow dopants it's about two to four times smaller than theirs, which we haven't explained."}, "results": {"r²SCAN": {"mean_conductivity_at_300_K_without_free_carriers_W_per_m_K": {"pure": 128, "1e17 per cm³": 126, "1e18 per cm³": 117, "1e19 per cm³": 81.7, "1e20 per cm³": 32.6, "1e21 per cm³": 10.3}, "defects_per_cm3_that_lower_it_by": {"a tenth": 1.3e+18, "half": 2.1e+19}, "with_1e20_defects_per_cm3": {"fall_at_300_K_percent": 74, "added_thermal_resistivity_at_300_K_m_K_per_kW": 23, "conductivity_at_300_K_with_part_of_the_scattering_W_per_m_K": {"the change of the bonds alone, as if the guest had no mass": 33.4}, "other_conductivities_W_per_m_K": {"at 200 K": {"pure": 194, "with_defects": 42.7}, "at 400 K": {"pure": 95.0, "with_defects": 27.7}, "at 600 K": {"pure": 61.1, "with_defects": 22.0}, "with boundaries that limit free paths to 20 nm, at 300 K": {"pure": 10.5, "with_defects": 7.22}, "with boundaries that limit free paths to 100 nm, at 300 K": {"pure": 29.5, "with_defects": 13.6}, "with boundaries that limit free paths to 1000 nm, at 300 K": {"pure": 73.1, "with_defects": 20.1}}, "below_which_half_of_the_heat_is_carried_by_relaxation_times_at_300_K": {"frequency_THz": {"pure": 2.1}, "free_path_nm": {"pure": 780}}, "mean_scattering_rates_of_phonons_at_300_K_per_ns": {"0.5 THz": {"by_the_defects": 0.22, "by_their_bonds_alone": 0.21, "in_the_pure_crystal": 0.74}, "1 THz": {"by_the_defects": 16, "by_their_bonds_alone": 11, "in_the_pure_crystal": 1.9}, "1.5 THz": {"by_the_defects": 60, "by_their_bonds_alone": 140, "in_the_pure_crystal": 2.6}, "2 THz": {"by_the_defects": 29, "by_their_bonds_alone": 28, "in_the_pure_crystal": 4.0}, "3 THz": {"by_their_bonds_alone": 92, "in_the_pure_crystal": 22}, "4 THz": {"by_the_defects": 84, "by_their_bonds_alone": 78, "in_the_pure_crystal": 33}}}, "lowest_resonance": {"frequency_THz": 1.3}, "the_guest's_neighbours": [{"to": "1 Si", "distance_Å": 2.15, "stretching_constant_eV_per_Å2": 12.4}, {"to": "1 Ge", "distance_Å": 2.28, "stretching_constant_eV_per_Å2": 9.4}, {"to": "1 Si", "distance_Å": 2.39, "stretching_constant_eV_per_Å2": 2.6}, {"to": "1 Ge", "distance_Å": 2.79, "stretching_constant_eV_per_Å2": 1.5}, {"to": "1 Ge", "distance_Å": 3.0, "stretching_constant_eV_per_Å2": 1.5}, {"to": "1 Si", "distance_Å": 3.06, "stretching_constant_eV_per_Å2": -0.1}], "principal_stiffnesses_against_moving_that_atom_alone_eV_per_Å2": {"P": [3.4, 8.8, 19.8]}}, "HSE06": {"no_result": "In HSE06 an atom moved 0.21 Å from its place in r²SCAN. "}, "PBEsol": {"mean_conductivity_at_300_K_without_free_carriers_W_per_m_K": {"pure": 107, "1e17 per cm³": 105, "1e18 per cm³": 93.5, "1e19 per cm³": 61.5, "1e20 per cm³": 26.4, "1e21 per cm³": 8.82}, "defects_per_cm3_that_lower_it_by": {"a tenth": 7.1e+17, "half": 1.6e+19}, "with_1e20_defects_per_cm3": {"fall_at_300_K_percent": 75, "added_thermal_resistivity_at_300_K_m_K_per_kW": 29, "conductivity_at_300_K_with_part_of_the_scattering_W_per_m_K": {"the change of the bonds alone, as if the guest had no mass": 26.8}, "other_conductivities_W_per_m_K": {"at 200 K": {"pure": 168, "with_defects": 35.4}, "at 400 K": {"pure": 77.5, "with_defects": 21.9}, "at 600 K": {"pure": 48.1, "with_defects": 16.8}, "with boundaries that limit free paths to 20 nm, at 300 K": {"pure": 9.7, "with_defects": 6.3}, "with boundaries that limit free paths to 100 nm, at 300 K": {"pure": 26.1, "with_defects": 10.8}, "with boundaries that limit free paths to 1000 nm, at 300 K": {"pure": 61.0, "with_defects": 14.9}}, "below_which_half_of_the_heat_is_carried_by_relaxation_times_at_300_K": {"frequency_THz": {"pure": 1.9}, "free_path_nm": {"pure": 840}}, "mean_scattering_rates_of_phonons_at_300_K_per_ns": {"0.5 THz": {"in_the_pure_crystal": 0.9}, "1 THz": {"in_the_pure_crystal": 2.1}, "1.5 THz": {"in_the_pure_crystal": 2.7}, "2 THz": {"in_the_pure_crystal": 7.5}, "3 THz": {"in_the_pure_crystal": 34}, "4 THz": {"in_the_pure_crystal": 35}}}, "the_guest's_neighbours": [{"to": "1 Si", "distance_Å": 2.17, "stretching_constant_eV_per_Å2": 11.3}, {"to": "1 Si", "distance_Å": 2.31, "stretching_constant_eV_per_Å2": 5.4}, {"to": "1 Ge", "distance_Å": 2.4, "stretching_constant_eV_per_Å2": 5.5}, {"to": "1 Ge", "distance_Å": 2.81, "stretching_constant_eV_per_Å2": 1.4}, {"to": "1 Ge", "distance_Å": 2.97, "stretching_constant_eV_per_Å2": 1.5}, {"to": "1 Si", "distance_Å": 3.07, "stretching_constant_eV_per_Å2": 0.9}, {"to": "1 Si", "distance_Å": 3.09, "stretching_constant_eV_per_Å2": 0.0}], "principal_stiffnesses_against_moving_that_atom_alone_eV_per_Å2": {"P": [5.0, 6.3, 16.8]}}}, "structure": {"host": {"cell_in_Å": {"r²SCAN": {"a": 5.553}, "HSE06": {"a": 5.546}, "PBEsol": {"a": 5.56}}, "sites_in_r²SCAN": [["Ge", "4a", 0.0, 0.0, 0.0], ["Si", "4c", 0.25, 0.25, 0.25]], "starting_structure": "a calculated one from the Materials Project"}, "the_guest's_place_in_r²SCAN_as_fractions_of_the_cell": [0.37, 0.055, 0.742], "nearby_atoms_in_r²SCAN_in_Å_from_the_guest_with_x_along_a_and_y_in_the_plane_of_a_and_b": [["P", 0.0, 0.0, 0.0], ["Si", -0.89, -1.93, 0.36], ["Ge", 1.16, 0.11, -1.96], ["Si", 2.12, 1.1, 0.04], ["Ge", -2.25, -0.39, 1.61], ["Ge", 0.75, 2.51, 1.46], ["Si", -0.68, 1.06, 2.78], ["Si", -0.65, 1.2, -2.94], ["Ge", -2.0, 2.4, -1.33], ["Si", -3.43, 1.03, 0.07], ["Ge", 0.72, -3.21, 1.52], ["Ge", 3.49, -0.32, 1.41], ["Si", 2.09, -1.7, 2.8], ["Si", -0.65, 3.85, 0.05], ["Ge", -2.07, -3.1, -1.35], ["Si", 2.2, -1.77, -2.86], ["Ge", 0.7, -0.31, 4.19]]}, "notes": {"on all the methods": ["These values are for this defect alone, spread at random, with no clusters or precipitates. The higher concentrations may be far more than the crystal can dissolve.", "A charged defect comes with free carriers or with other defects that balance its charge, and their own scattering is left out, as is any heat that carriers conduct. For a shallow dopant, the free carriers can scatter more than the dopant does.", "Spin–orbit coupling is left out.", "In r²SCAN, the added resistivity at 1e20 per cm³ changes by 1.8% without the finest mesh of wavevectors, by relaxation times, and by 0.96% if the second neighbours' own force constants come from the strain alone.", "In the small supercell, one k-point leaves a force of up to 0.35 eV/Å in r²SCAN on the structure that was relaxed with several. So the defect feels its periodic images strongly there, and the other methods' differences from r²SCAN are less sure.", "The real material's atoms are disordered, which scatters phonons strongly. This ordered model conducts much better, so a defect lowers its conductivity by a larger share.", "The pure crystal's own force constants and scattering rates were calculated once beforehand, in 105 core-hours, which the runs below leave out.", "VASP prints its BRMIX warning once in a charged cell's first, rough run, since that starts from neutral atoms' density. That one is harmless."], "on PBEsol": ["Relaxed with one k-point, it left r²SCAN's structure. So it was relaxed again with 4 symmetric ones, from both structures. The lower result is used, or that from r²SCAN's if they lie within 3 meV. That structure still differs from r²SCAN's."]}, "run_times": ["r²SCAN relaxation in VASP, 4 runs (65 to 217 atoms): 70 to 1,329 s each on 32 vCPUs (AMD EPYC).", "r²SCAN relaxation in VASP (65 atoms): 52 s on 16 vCPUs (AMD EPYC).", "r²SCAN force constants in VASP, 2 runs (65 atoms): 522 to 2,416 s each on 16 vCPUs (AMD EPYC).", "the change in the force constants, and the supercell's stability, 5 runs: 1 to 3 s each on 4 vCPUs (AMD EPYC, Intel Xeon).", "r²SCAN force constants in VASP, 11 runs (217 atoms): 774 to 2,420 s each on 32 vCPUs (AMD EPYC, Intel Xeon).", "the T-matrix, and the Boltzmann equation in phono3py, 3 runs: 248 to 249 s each on 16 vCPUs (AMD EPYC, Intel Xeon).", "the scattering's phase shifts, for any resonances, 3 runs: 57 to 74 s each on 16 vCPUs (AMD EPYC, Intel Xeon).", "HSE06 relaxation in VASP (65 atoms): 1,432 s on 16 vCPUs (AMD EPYC).", "HSE06 force constants in VASP, 3 runs (65 atoms): 2,148 to 2,367 s each on 16 vCPUs (AMD EPYC, Intel Xeon).", "PBEsol relaxation in VASP, 2 runs (65 atoms): 29 to 261 s each on 16 vCPUs (AMD EPYC).", "PBEsol force constants in VASP, 2 runs (65 atoms): 611 to 745 s each on 16 vCPUs (AMD EPYC).", "PBEsol relaxation in VASP, 2 runs (65 atoms): 243 to 260 s each on 32 vCPUs (AMD EPYC)."]}